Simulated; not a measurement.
{"material": "amorphous Ge₁₃Se₅₁Te₃₆", "nominal_atomic_percent": {"Ge": 13.0, "Se": 51.0, "Te": 36.0}, "how_its_cells_were_made": "A learned potential (a NEP) cooled 6 melts of about 100 atoms (starting temperature 1200 K) at 0.7 K/ps, under 0.3 GPa, and another, PET-MAD, annealed them. VASP, in r²SCAN+rVV10 without spin, then relaxed each glass's atoms and volume at 0 K. The melts were cooled under a load, which was chosen to bring six trial glasses near their measured densities. So fast a quench leaves more disorder than a real glass has, and the composition may really crystallise or unmix.", "cell": "Number 1 of 6. One cell's values scatter about the glass's.", "atoms_in_the_cell": {"Ge": 13, "Se": 51, "Te": 36}, "structure": {"method": "A learned potential's quench, last relaxed in r²SCAN+rVV10 by our DFT code.", "cubic_cell_side_angstrom": 14.942, "positions_angstrom": {"Ge": [[13.11, 7.88, 3.68], [3.05, 1.96, 11.78], [11.32, 5.47, 5.67], [12.84, 11.45, 4.74], [5.59, 4.19, 5.03], [8.99, 6.22, 8.46], [9.05, 11.76, 14.24], [5.87, 10.56, 0.39], [6.0, 2.19, 2.32], [1.19, 0.81, 14.65], [11.23, 4.76, 2.77], [4.72, 7.9, 10.97], [6.24, 11.61, 3.89]], "Se": [[5.44, 9.89, 12.07], [2.51, 9.21, 8.51], [4.96, 10.84, 5.7], [0.17, 2.28, 6.38], [0.06, 2.52, 0.99], [10.64, 3.33, 0.95], [6.34, 8.71, 13.93], [3.74, 2.74, 5.25], [6.95, 0.79, 4.02], [14.74, 12.25, 3.52], [6.46, 6.31, 11.45], [8.27, 7.68, 6.72], [13.02, 8.76, 12.31], [9.64, 1.54, 9.19], [13.99, 1.29, 2.7], [0.21, 13.63, 0.12], [9.71, 6.11, 4.04], [13.17, 1.48, 7.42], [0.81, 1.4, 12.35], [10.15, 13.12, 12.61], [12.18, 3.54, 4.57], [9.46, 9.4, 14.0], [12.83, 6.3, 1.9], [5.1, 13.17, 2.46], [10.2, 7.31, 10.2], [0.44, 0.81, 4.56], [8.34, 12.36, 4.68], [0.4, 8.51, 3.08], [7.42, 3.74, 6.44], [2.87, 2.65, 9.48], [4.62, 6.33, 5.57], [0.92, 5.42, 3.91], [3.76, 7.44, 1.79], [7.1, 9.99, 2.34], [11.59, 9.74, 3.61], [10.61, 4.6, 7.74], [3.53, 10.92, 0.79], [3.44, 0.51, 0.2], [4.77, 8.5, 8.67], [11.18, 1.37, 10.99], [9.34, 4.38, 12.45], [4.71, 0.23, 11.78], [9.97, 12.25, 1.46], [7.88, 0.18, 9.97], [13.65, 10.74, 6.87], [6.76, 12.43, 14.16], [3.53, 3.76, 13.29], [6.41, 4.46, 2.8], [6.68, 1.67, 0.09], [13.12, 7.02, 5.92], [3.06, 11.96, 10.49]], "Te": [[8.89, 12.78, 10.39], [6.03, 3.73, 13.62], [2.35, 5.45, 6.21], [12.88, 10.6, 10.54], [13.23, 13.66, 13.42], [3.08, 13.8, 3.9], [4.41, 14.34, 7.42], [2.37, 7.32, 11.89], [2.58, 11.1, 4.73], [14.94, 10.56, 1.63], [5.09, 1.78, 8.62], [14.78, 12.34, 11.41], [2.63, 5.22, 2.09], [1.65, 5.64, 9.76], [10.89, 5.77, 13.94], [0.32, 12.7, 7.28], [12.0, 9.67, 14.45], [14.01, 14.48, 8.99], [14.09, 6.73, 9.43], [8.93, 2.23, 4.72], [6.79, 4.99, 9.26], [8.81, 9.45, 10.03], [12.82, 4.51, 10.47], [2.63, 8.72, 14.78], [11.63, 13.72, 5.01], [9.66, 1.91, 12.96], [3.43, 13.24, 12.76], [5.21, 12.41, 9.22], [3.41, 1.76, 2.65], [13.3, 4.62, 13.13], [11.8, 14.0, 1.4], [9.48, 9.86, 7.4], [10.69, 13.2, 7.57], [9.91, 1.07, 2.1], [7.93, 13.58, 6.93], [1.82, 8.38, 6.22]]}}, "density": {"method": "The volume that VASP's r²SCAN+rVV10 gave after the learned potential's quench.", "known_error": "It was about 4% under the measured density in 32 chalcogenide glasses and films.", "g_per_cm3": 4.76}, "thermal_conductivity": {"method": "Calculated by the harmonic theory of Allen and Feldman, in r²SCAN+rVV10 without spin, by our plane-wave PAW DFT code. That relaxed the cell's atoms again at its volume, to 0.003 eV/Å, and found its force constants by perturbation theory, at 300 eV and Γ. They were interpolated to 4×4×4 wavevectors, with the long-ranged forces of the Born charges. A mode's diffusivity sums its couplings to the others by the heat flux, and we gave that sum's delta function a Gaussian's standard deviation of 0.32 meV, which is four spacings of the lower half of the modes. The modes have Bose–Einstein statistics, and the structure is frozen at every temperature. Anharmonicity, the long free paths of sound waves, any electrons' heat and a film's interfaces are left out.", "known_error": "It usually reads low, and it failed its check on changes. For about 35 chalcogenide glasses and films at room temperature, it gave a median of about 0.75 of the measured value, and 0.6 to 1.15 for eight in ten. Most bulk selenides read about 0.7, as did Ge₂Sb₂Te₅, the best-measured film, while one laboratory's films and two Te-rich glasses mostly read high. It followed the changes among bulk Ge–Ga–Se glasses, but among like tellurides it did worse than assuming none. Other temperatures are unchecked, and many such glasses soften or crystallise below 600 K.", "at_300_k_w_per_m_k": 0.126, "along_x_y_and_z_at_300_k_w_per_m_k": [0.111, 0.12, 0.147], "by_temperature_w_per_m_k": {"100 K": 0.119, "150 K": 0.123, "200 K": 0.125, "250 K": 0.125, "300 K": 0.126, "400 K": 0.126, "500 K": 0.127, "600 K": 0.127}}, "dielectric_response": {"method": "Perturbation theory in r²SCAN+rVV10 by our DFT code, on one shifted k-point, with the ions' part from the harmonic modes at Γ. One soft mode can dominate that part in a cell.", "known_error": "These weren't checked against measurements, and defect levels in a quenched cell's gap can inflate them. In 99 chalcogenide cells the electronic constant was a median 6% above that of a method in VASP, and the static one 9%. In this cell, the program warned that the k-points may be too few for this response.", "electronic_dielectric_constant": 10.6, "static_dielectric_constant": 20.1, "mean_born_charges_e": {"Ge": 2.44, "Se": -1.0, "Te": 0.54}}, "run_times": ["r²SCAN+rVV10 relaxation, perturbation theory with a field and Allen–Feldman sums in our DFT code (100 atoms): 3,972 s on 16 vCPUs (AMD EPYC)."]}